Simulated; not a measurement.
{"formula": "BaSrPI", "space_group": "R3m", "property": "relaxed structure and formation energy", "method": {"name": "r²SCAN+rVV10", "program": "dft"}, "notes": ["A learned potential took the relaxation's first steps, and DFT finished it. No distortion of lower symmetry was looked for, except any that an order of spins or orbitals brings, so the crystal may be unstable against one.", "The values with spin–orbit coupling rest on a further run, with no atom moved. All the others leave it out.", "The hull is built from a list of measured and predicted phases of these elements, in the same method. Most of those were relaxed by a learned potential and then loosely by DFT, which in a few left the potential's cell as it was.", "Our list of phases has no other structure of this formula, so none was compared.", "The gap in r²SCAN+rVV10 is typically 20 to 30% too narrow, by our tests."], "values": {"formation_energy_eV_per_atom": -1.691, "energy_above_hull_meV_per_atom": 6, "cohesive_energy_eV_per_atom": 3.98, "band_gap_eV": 1.67, "gap_is_direct": true, "least_direct_gap_eV": 1.67, "density_g_per_cm3": 4.3, "volume_Å3_per_atom": 36.92, "magnetic_order": "none", "formation_energy_with_spin_orbit_eV_per_atom": -1.684, "band_gap_with_spin_orbit_eV": 1.66, "least_direct_gap_with_spin_orbit_eV": 1.66, "dimensions_of_bonding": 3, "is_polar": true, "nearest_neighbours_Å": {"Sr–P": 3.05, "Ba–P": 3.15, "Sr–I": 3.52}, "neighbours": {"Ba": "3 P at 3.15 Å and 3 I at 3.68 Å [BaP₃I₃ octahedron, angles 78 to 94°]", "Sr": "3 P at 3.05 Å and 3 I at 3.52 Å [SrP₃I₃ octahedron, angles 82 to 98°]", "P": "3 Sr at 3.05 Å and 3 Ba at 3.15 Å", "I": "3 Sr at 3.52 Å and 3 Ba at 3.68 Å"}, "lowest_mixture_of_other_formulas": [{"formula": "Ba2PI", "space_group": "R-3m", "share_of_atoms": 0.5, "formation_energy_eV_per_atom": -1.711, "structure_is_by_analogy": true}, {"formula": "Sr2PI", "space_group": "R-3m", "share_of_atoms": 0.5, "formation_energy_eV_per_atom": -1.682, "structure_is_by_analogy": true}], "energy_above_that_mixture_meV_per_atom": 6}, "structure": {"cell": {"a": 4.612, "c": 24.058}, "sites": [["Ba", "3a", 0, 0, 0], ["Sr", "3a", 0, 0, 0.4655], ["P", "3a", 0, 0, 0.7367], ["I", "3a", 0, 0, 0.2278]], "relaxed_in": "r²SCAN+rVV10", "before_relaxation": {"source": "a calculated one from the Open Quantum Materials Database", "space_group": "R3m", "cell": {"a": 4.636, "c": 24.538}, "sites": [["Ba", "3a", 0, 0, 0], ["Sr", "3a", 0, 0, 0.4643], ["P", "3a", 0, 0, 0.7361], ["I", "3a", 0, 0, 0.227]]}}, "notes_on_the_results": {"notes": ["Through its 3 P and 3 I, Ba shares edges with 6 Ba and 6 Sr, and corners with 6 Sr. Through its 3 P and 3 I, Sr shares edges with 6 Ba and 6 Sr, and corners with 6 Ba.", "The formation energy is relative to bcc Ba, fcc Sr (ferromagnetic in r²SCAN+rVV10, unlike the real metal; the moments lower that metal by about 8 meV per Sr atom), black P (measured enthalpies usually start from red P or else from white P, which lies higher) and solid I₂.", "No moments survive from a start with parallel spins.", "The band gap is direct, at the zone-boundary point k = (0, 0.5, 1). Here k is in the reciprocal axes of the conventional cell."], "on_the_method": {"known_error": "On compounds with a large volume per atom in our tests, it missed measured formation enthalpies by 0.06 eV per atom and volumes by 1.7% on average. Its competing phases and elements may have used any of our builds. Put on one zero, their energies agreed within 0.13 meV per atom in nine of ten, but about one magnetic run in fifty ended in another state."}}, "run_times": {"relaxation_and_ground_state": ["The learned potential PET-MAD, first guess at the structure, which DFT may not use (4 atoms): 11 s on 4 vCPUs (Intel Xeon).", "r²SCAN+rVV10 single point, 2 runs (4 atoms): 4 s (49 k-points) and 12 s (64 k-points, spin-polarised) on 4 vCPUs.", "r²SCAN+rVV10 relaxation, 2 runs (4 atoms): 9 s (64 k-points, 6 steps) and 9 s (256 k-points, 2 steps) on 4 vCPUs (AMD EPYC).", "r²SCAN+rVV10 single point with band energies, 2 runs (4 atoms, 64 k-points): 5 s (bands at 10 k-points) and 7 s (bands at 48 k-points) on 4 vCPUs (AMD EPYC).", "r²SCAN+rVV10+SOC single point with band energies (4 atoms, 49 k-points, bands at 8 k-points): 7 s on 4 vCPUs (AMD EPYC).", "Together these used 4.3 vCPU-minutes."]}}